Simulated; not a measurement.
{"formula": "Hf2CoP2", "space_group": "P6_3/mmc", "property": "relaxed structure and formation energy", "method": {"name": "r²SCAN", "program": "dft", "known_error": "On magnetic metals in our tests, it missed measured formation enthalpies by 0.08 eV per atom and volumes by 2% on average. Its competing phases and elements may have used any of our builds. Put on one zero, their energies agreed within 0.13 meV per atom in nine of ten, but about one magnetic run in fifty ended in another state."}, "notes": ["A learned potential took the relaxation's first steps, and DFT finished it. No distortion of lower symmetry was looked for, except any that an order of spins or orbitals brings, so the crystal may be unstable against one.", "The values with spin–orbit coupling rest on a further run, with no atom moved and the spins started along c. All the others leave it out.", "The hull is built from a list of measured and predicted phases of these elements, in the same method. Most of those were relaxed by a learned potential and then loosely by DFT, which in a few left the potential's cell as it was.", "In our tests the cohesive energies of 22 transition metals missed by 0.4 eV per atom on average, and a compound carries its elements' errors in proportion.", "The states at the Fermi level are averaged over about 0.1 eV.", "A label such as P1 counts that element's sites, in the structure's order.", "The formation energy is relative to hcp Hf, ferromagnetic fcc Co (lower in r²SCAN than its usual form) and black P (measured enthalpies usually start from red P or else from white P, which lies higher).", "Our list of phases has no other structure of this formula, so none was compared.", "r²SCAN puts the magnetic metals Cr, Fe and Co too low in energy beside many of their compounds, so one that has been made can seem unstable, most of all where that element is among its competing phases. In our tests, the formation energies of CoSb, Co₂P, Zr₂Co, HfCo₂, FeGe, FeSi and Cr₃Si lay about 0.1 to 0.2 eV per atom above measured ones, but those of Pt's alloys with Cr or Fe (CrPt₃, FePt, FePt₃ and Fe₃Pt) lay about as far below.", "r²SCAN can give a metal moments that are too large, or that the real one lacks, and can choose the wrong order."], "structure": {"cell": {"a": 3.802, "c": 12.334}, "sites": [["Hf", "4f", "1/3", "2/3", 0.6133], ["Co", "2b", 0, 0, 0.25], ["P", "2a", 0, 0, 0], ["P", "2c", "1/3", "2/3", 0.25]], "relaxed_in": "r²SCAN", "before_relaxation": {"source": "a calculated one from the Alexandria database", "space_group": "P6_3/mmc", "cell": {"a": 3.805, "c": 12.459}, "sites": [["Hf", "4f", "1/3", "2/3", 0.6131], ["Co", "2b", 0, 0, 0.25], ["P", "2a", 0, 0, 0], ["P", "2c", "1/3", "2/3", 0.25]]}}, "values": {"formation_energy_eV_per_atom": -1.172, "energy_above_hull_meV_per_atom": 61, "cohesive_energy_eV_per_atom": 6.02, "band_gap_eV": 0.0, "states_at_fermi_level_per_eV_per_atom": 0.26, "unenhanced_sommerfeld_coefficient_mJ_per_K2_per_mol_of_atoms": 0.61, "density_g_per_cm3": 10.28, "volume_Å3_per_atom": 15.44, "magnetic_order": "antiferromagnetic", "kind_of_order_is_decided_in_this_method": true, "net_moment_μB_per_formula_unit": 0.0, "formation_energy_with_spin_orbit_eV_per_atom": -1.169, "band_gap_with_spin_orbit_eV": 0.0, "states_at_fermi_level_with_spin_orbit_per_eV_per_atom": 0.26, "dimensions_of_bonding": 3, "is_polar": false, "nearest_neighbours_Å": {"Co–P": 2.19, "Hf–P": 2.6}, "neighbours": {"Hf": "6 P (3 at 2.60 and 3 at 2.77 Å), 3 Co at 2.77 Å and 4 Hf (1 at 3.37 and 3 at 3.55 Å) [HfP₆ octahedron, angles 87 to 94°]", "Co": "3 P at 2.19 Å and 6 Hf at 2.77 Å [CoP₃ trigonal plane]", "P1": "6 Hf at 2.60 Å", "P2": "3 Co at 2.19 Å and 6 Hf at 2.77 Å"}, "shortest_distances_of_other_pairs_Å": {"Co–Co": 3.8}, "lowest_mixture_of_other_formulas": [{"formula": "HfCoP", "space_group": "Pnma", "share_of_atoms": 0.6, "formation_energy_eV_per_atom": -1.098, "structure_is_from": "the Materials Project"}, {"formula": "HfP", "space_group": "P6_3/mmc", "share_of_atoms": 0.4, "formation_energy_eV_per_atom": -1.437, "structure_is_from": "the Materials Project"}], "energy_above_that_mixture_meV_per_atom": 61}, "notes_on_the_results": {"notes": ["Through its 6 P, Hf shares a face with 1 Hf, edges with 9 Hf and 3 Co, and corners with 9 Hf (Hf–P–Hf 133 to 180°) and 3 Co. Through its 3 P, Co shares edges with 6 Hf, and corners with 6 Hf and 6 Co (Co–P–Co 120°).", "Its electrons could fill whole bands, but these overlap the next by at least 0.85 eV."]}, "run_times": {"relaxation_and_ground_state": ["The learned potential PET-OMat, first guess at the structure, which DFT may not use (10 atoms): 8 s on 4 vCPUs (AMD EPYC).", "r²SCAN single point, 6 runs (10 atoms): from 13 s (72 k-points, spin-polarised) to 88 s (676 k-points, spin-polarised) on 4 vCPUs (Intel Xeon), summing to 4.8 min.", "r²SCAN single point, 7 runs (spin-polarised): from 10 s (20 atoms, 200 k-points, light settings) to 2.2 min (40 atoms, 144 k-points, light settings) on 16 vCPUs, summing to 4.5 min.", "r²SCAN relaxation (10 atoms, 300 k-points, spin-polarised, 6 steps): 14 s on 16 vCPUs (Intel Xeon).", "r²SCAN single point with band energies (20 atoms, 392 k-points, bands at 150 k-points, spin-polarised): 91 s on 16 vCPUs (Intel Xeon).", "r²SCAN single point with density of states (20 atoms, 64 k-points, 512-point k-mesh for the density of states, spin-polarised): 75 s on 16 vCPUs (Intel Xeon).", "r²SCAN+SOC single point with density of states (20 atoms, 64 k-points, 512-point k-mesh for the density of states): 2.9 min on 16 vCPUs (Intel Xeon).", "Together these used 3.1 vCPU-hours."]}}